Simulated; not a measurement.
{"formula": "RuRh2", "space_group": "I4/mmm", "property": "band gap", "method": {"name": "HSE06, without phonons or spin–orbit coupling", "program": "dft", "known_error": "In our tests HSE06 closed several narrow gaps, of up to 0.3 eV, and an optical one of 0.75 eV. A zero can also be false where the real crystal has a lower symmetry."}, "structure": {"cell": {"a": 2.68, "c": 11.402}, "sites": [["Ru", "2a", 0, 0, 0], ["Rh", "4e", 0, 0, 0.3372]], "relaxed_in": "r²SCAN", "starting_structure": "a calculated one from the Alexandria database"}, "values": {"band_gap_eV": 0.0}, "ground_state": {"method": "r²SCAN", "program": "dft", "energy_above_hull_meV_per_atom": 9, "band_gap_eV": 0.0, "magnetic_order": "none"}, "run_times": {"this_property": ["HSE06 single point with band energies (3 atoms, 512 k-points, bands at 6 k-points): 11 s on 16 vCPUs (AMD EPYC)."]}}